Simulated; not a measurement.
{"formula": "Na2Ti6O13", "space_group": "C2/m", "property": "relaxed structure and ground state", "method": {"name": "B3LYP", "program": "dft", "in_general": "The crystal is relaxed with density functional theory in a plane-wave PAW code, using B3LYP, a hybrid functional that was fitted to molecules, with a fifth of exact exchange, with spin. DFT starts from a learned potential's guess (PET-MAD or PET-OMat) where that lies near the starting structure, and from the starting structure too where the guess goes far. A few collinear magnetic orders are tried wherever a moment survives, and the relaxation keeps the starting symmetry unless such an order lowers it. All this is at 0 K, for perfectly ordered crystals, without zero-point energy, spin–orbit coupling, a Hubbard U or long-range dispersion forces. Here r²SCAN relaxes each crystal first and searches its magnetic orders. B3LYP then relaxes it again on a coarser k-mesh, and its energy is corrected to the usual mesh by the change that r²SCAN shows between the two. In HSE06, where we tested it, that leaves an error of about 2 meV per atom in an insulator, and up to 20 in a metal. Where both functionals give a crystal no moments and a gap of over 0.15 eV, and r²SCAN shows that the coarser mesh displaces its structure, that is corrected in the same way."}, "structure": {"cell": {"a": 15.233, "b": 3.731, "c": 9.265, "beta": 99.05}, "sites": [["Na", "4i", 0.464, 0, 0.2764], ["Ti", "4i", 0.1142, 0, 0.0938], ["Ti", "4i", 0.1657, 0, 0.4353], ["Ti", "4i", 0.2263, 0, 0.7708], ["O", "2a", 0, 0, 0], ["O", "4i", 0.0711, 0, 0.2922], ["O", "4i", 0.127, 0, 0.6131], ["O", "4i", 0.162, 0, 0.9113], ["O", "4i", 0.2406, 0, 0.2444], ["O", "4i", 0.2973, 0, 0.5712], ["O", "4i", 0.3554, 0, 0.8834]], "relaxed_in": "B3LYP", "starting_structure": "a measured one from the Crystallography Open Database", "before_relaxation": {"space_group": "C2/m", "cell": {"a": 15.11, "b": 3.744, "c": 9.169, "beta": 98.98}, "sites": [["Na", "4i", 0.4611, 0, 0.2658], ["Ti", "4i", 0.1144, 0, 0.0973], ["Ti", "4i", 0.1663, 0, 0.4364], ["Ti", "4i", 0.228, 0, 0.7709], ["O", "2a", 0, 0, 0], ["O", "4i", 0.0705, 0, 0.2924], ["O", "4i", 0.1266, 0, 0.6141], ["O", "4i", 0.1637, 0, 0.9132], ["O", "4i", 0.24, 0, 0.2447], ["O", "4i", 0.297, 0, 0.5713], ["O", "4i", 0.3567, 0, 0.883]]}}, "values": {"volume_Å3_per_atom": 12.38, "density_g_per_cm3": 3.46, "band_gap_eV": 4.86, "least_direct_gap_eV": 4.86, "magnetic_order": "none"}, "measured": ["Measured at an unlisted temperature: a = 15.110 Å, b = 3.744 Å, c = 9.169 Å and β = 98.98° (Kataoka et al., Chemistry of Materials, 2011; COD 4000748). The relaxed volume is 1.5% larger. In the measured cell, the relaxed fractional coordinates put every atom within 0.10 Å of its measured place."], "notes_on_the_results": {"notes": ["Relaxed Na₂Ti₆O₁₃: space group C2/m, 21 atoms in the primitive cell, 12.38 Å³ per atom, 3.46 g/cm³", "Neighbours: Na has 6 O (2 at 2.47, 2 at 2.63 and 2 at 3.02 Å) [4 more O at 3.28 to 3.37 Å]. Ti1 and Ti3 have 6 O at 1.75 to 2.28 Å [TiO₆ octahedron, uneven bonds, angles 76 to 104°]. Ti2 has 6 O (4 at 1.80 to 1.95 and 2 at 2.19 to 2.25 Å) [TiO₆ octahedron, uneven bonds, angles 77 to 109°]. O1 has 2 Ti at 1.82 Å (180° apart). O2 has 2 Ti at 1.80 and 2.05 Å (109° apart) and 2 Na at 2.47 Å. O3 has 2 Ti at 1.83 and 1.93 Å (111° apart) and 2 Na at 2.63 Å. O4 has 2 Ti at 1.75 and 1.94 Å (168° apart) and 2 Na at 3.02 Å. O5 and O6 have 4 Ti (2 at 1.94 to 1.95 and 2 at 2.19 to 2.28 Å, the nearest two 146 to 147° apart). O7 has 3 Ti (2 at 1.93 and 1 at 2.08 Å). The shortest Ti–Ti distance is 3.10 Å, Na–Ti 3.42 Å and Na–Na 3.73 Å.", "Formation energy: −3.205 eV per atom, from bcc Na (space group Im-3m), hcp Ti (space group P6_3/mmc) and O₂ molecules.", "Magnetism: no moments.", "r²SCAN had relaxed the crystal to 12.18 Å³ per atom.", "Band gap (B3LYP): 4.86 eV, direct, at a point near k = (1, 0.33, 0). The valence bands are as high at a point near k = (0.29, 0.41, −0.25), to within 0.01 eV. On this structure r²SCAN's gap is 3.41 eV, and its least direct gap is 3.43 eV. Here k is in the reciprocal axes of the conventional cell."]}, "run_times": {"this_calculation": ["r²SCAN single point, 2 runs (21 atoms): 4 s (15 k-points) and 14 s (48 k-points, spin-polarised) on 4 vCPUs (AMD EPYC).", "r²SCAN single point, 2 runs (21 atoms, 150 k-points): 8 to 9 s each on 16 vCPUs.", "r²SCAN relaxation (21 atoms, 48 k-points, 6 steps): 33 s on 4 vCPUs (Intel Xeon Platinum 8488C).", "B3LYP relaxation (21 atoms, 15 k-points, 6 steps): 46 s on 16 vCPUs (AMD EPYC).", "r²SCAN single point with band energies, 2 runs (21 atoms, 36 k-points): 6 s (bands at 90 k-points) and 13 s (bands at 47 k-points) on 16 vCPUs.", "r²SCAN single point with band energies (21 atoms, 36 k-points, bands at 15 k-points): 10 s on 4 vCPUs (AMD EPYC).", "B3LYP single point with band energies (21 atoms, 25 k-points, bands at 6 k-points): 24 s on 16 vCPUs (AMD EPYC).", "Together these used 32 vCPU-minutes."]}}